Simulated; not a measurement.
{"formula": "CsSrCdBr5", "space_group": "C2/c", "property": "band gap", "method": {"name": "HSE06, without phonons or spin–orbit coupling, but for the values that name the coupling", "program": "dft"}, "notes": ["The change that spin–orbit coupling makes to the gap is from HSE06 made self-consistent with it."], "structure": {"cell": {"a": 9.733, "b": 13.297, "c": 10.553, "beta": 112.19}, "sites": [["Cs", "4e", 0, 0.3538, 0.25], ["Sr", "4a", 0, 0, 0], ["Cd", "4e", 0, 0.6842, 0.25], ["Br", "4e", 0, 0.0924, 0.25], ["Br", "8f", 0.1193, 0.2101, 0.6109], ["Br", "8f", 0.1809, 0.4269, 0.9503]], "relaxed_in": "r²SCAN+rVV10", "starting_structure": "a calculated one from the Alexandria database"}, "values": {"band_gap_eV": 4.67, "gap_type": "direct", "valence_top_at": "Γ", "conduction_bottom_at": "Γ", "least_direct_gap_eV": 4.67, "band_gap_with_spin_orbit_eV": 4.53, "least_direct_gap_with_spin_orbit_eV": 4.53}, "ground_state": {"method": "r²SCAN+rVV10", "program": "dft", "energy_above_hull_meV_per_atom": 79, "band_gap_eV": 3.96, "magnetic_order": "none"}, "notes_on_the_results": {"on_the_method": {"known_error": "In our tests on ten ionic halides to which it gave 4 to 6 eV, HSE06 was 1.1 to 2.6 eV narrower than the measured band gap."}}, "run_times": {"this_property": ["HSE06 single point with band energies, 2 runs (16 atoms): 42 s (9 k-points, bands at 5 k-points) and 62 s (12 k-points, bands at 3 k-points) on 16 vCPUs (Intel Xeon).", "r²SCAN+SOC single point with band energies (16 atoms, 12 k-points, with a search for the band edges over many further k-points): 27 s on 16 vCPUs (Intel Xeon).", "HSE06+SOC single point (16 atoms, 9 k-points): 2.0 min on 16 vCPUs (Intel Xeon).", "r²SCAN single point (16 atoms, 18 k-points): 26 s on 4 vCPUs (Intel Xeon).", "r²SCAN single point (16 atoms, 63 k-points): 16 s on 16 vCPUs (Intel Xeon).", "r²SCAN single point with band energies (16 atoms, 18 k-points, bands at 58 k-points): 8 s on 16 vCPUs (AMD EPYC).", "r²SCAN single point with band energies (16 atoms, 18 k-points, bands at 5 k-points): 28 s on 4 vCPUs (Intel Xeon).", "Together these used 78 vCPU-minutes."]}}